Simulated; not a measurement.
{"formula": "Cu3SbSe4", "space_group": "I-42m", "property": "Seebeck coefficient against doping and temperature", "of": {"carriers": "electrons"}, "method": {"name": "Boltzmann equation at a constant relaxation time, on HSE06's bands with spin–orbit coupling, as our own script fitted them to its levels and r²SCAN's", "program": "The DFT code and BoltzTraP2 26.3.1", "known_error": "In our tests on five undoped semimetals at 300 K, it had the wrong sign in two, and missed the measured coefficients by 8 to 79 μV/K, while it gave another, Fe₂VAl, a false gap of about 1 eV. Our only test on a doped crystal whose bands overlap by over 0.1 eV in r²SCAN was Cu₃SbSe₄, which is really a semiconductor, and there it missed measured coefficients by up to 370 μV/K."}, "notes": ["BoltzTraP2 interpolated the bands from 435 k-points that symmetry leaves distinct, and misses further points near the edges by about 2 meV.", "Each mass is that of one parabolic band with as many electrons and the same conductivity or Seebeck coefficient. Those are of the electrons alone, and count the undoped crystal's own among them.", "The values without an axis are for grains of all orientations side by side.", "While one sign of carrier conducts, the coefficient depends on how the relaxation time changes with energy, and not on its length. The second set of values has scattering in proportion to the density of states, which in doped crystals missed measurements by more, nearly always falling short, and sometimes had the wrong sign. Among undoped semimetals it had the measured sign in CoSi, NbP, NbAs and TaAs, but on r²SCAN's bands not in Fe₂VAl.", "Doping only moves the Fermi level in the static crystal's bands, which is crude at 10²¹ per cm³. Phonon drag and polarons are left out, and whether the crystal can be so doped or so heated isn't calculated.", "The remaining notes are on the crystal's structure and ground state.", "r²SCAN puts Cu's and Ag's filled d levels too high, so such a compound's gap is typically 0.6 to 1.1 eV too narrow, and can close."], "caution": "Some of these results are doubtful; see the notes after them.", "values": {"net_doping_per_cm3": [1e+18, 1e+19, 1e+20, 1e+21], "seebeck_coefficient_microvolt_per_K": {"300 K": [-10, -15, -41, -23], "600 K": [1, -4, -49, -49], "900 K": [15, 11, -29, -70]}, "seebeck_coefficient_with_scattering_by_density_of_states_microvolt_per_K": {"300 K": [-42, -45, -30, -1], "600 K": [-32, -33, -30, 1], "900 K": [-22, -22, -23, 2]}, "seebeck_coefficient_by_axis_microvolt_per_K": {"a": {"300 K": [-18, -23, -46, -25], "600 K": [-15, -20, -63, -52], "900 K": [-8, -12, -50, -74]}, "c": {"300 K": [12, 7, -25, -6], "600 K": [46, 41, -3, -24], "900 K": [84, 81, 47, -38]}}, "conductivity_over_relaxation_time_1e18_per_ohm_m_s": {"300 K": [7.1, 7.2, 9.6, 40], "600 K": [10, 10, 11, 39], "900 K": [14, 14, 15, 38]}, "conductivity_over_relaxation_time_by_axis_1e18_per_ohm_m_s": {"a": {"300 K": [7.8, 7.9, 11, 54], "600 K": [11, 11, 13, 52], "900 K": [16, 16, 17, 50]}, "c": {"300 K": [5.8, 5.8, 6.7, 13], "600 K": [7.9, 7.8, 7.7, 13], "900 K": [11, 11, 9.9, 13]}}, "undoped_seebeck_coefficient_microvolt_per_K": {"300 K": -9, "600 K": 2, "900 K": 16}, "undoped_seebeck_coefficient_with_scattering_by_density_of_states_microvolt_per_K": {"300 K": -42, "600 K": -32, "900 K": -21}, "undoped_seebeck_coefficient_by_axis_microvolt_per_K": {"a": {"300 K": -18, "600 K": -14, "900 K": -7}, "c": {"300 K": 13, "600 K": 47, "900 K": 84}}, "undoped_conductivity_over_relaxation_time_1e18_per_ohm_m_s": {"300 K": 7.1, "600 K": 10, "900 K": 14}, "undoped_conductivity_over_relaxation_time_by_axis_1e18_per_ohm_m_s": {"a": {"300 K": 7.8, "600 K": 11, "900 K": 16}, "c": {"300 K": 5.8, "600 K": 7.9, "900 K": 11}}, "undoped_carriers_of_each_sign_per_cm3": {"300 K": 4.8e+19, "600 K": 7.5e+19, "900 K": 1.2e+20}, "fermi_level_above_the_conduction_band_bottom_eV": {"300 K": [0.08, 0.08, 0.14, 0.43], "600 K": [0.08, 0.09, 0.14, 0.42], "900 K": [0.09, 0.1, 0.14, 0.4]}, "conductivity_mass_in_electron_masses": {"300 K": [0.29, 0.29, 0.33, 0.7], "600 K": [0.35, 0.35, 0.39, 0.72], "900 K": [0.44, 0.44, 0.47, 0.76]}, "seebeck_mass_in_electron_masses": {"300 K": [0.46, 0.45, 0.43, 0.76], "600 K": [0.49, 0.49, 0.51, 0.82], "900 K": [0.57, 0.57, 0.6, 0.84]}, "highest_power_factor_over_relaxation_time_1e10_W_per_m_K2_s": {"300 K": 3.2, "600 K": 10, "900 K": 18}, "doping_at_that_power_factor_per_cm3": {"300 K": 4e+20, "600 K": 5e+20, "900 K": 9e+20}, "seebeck_coefficient_at_that_power_factor_microvolt_per_K": {"300 K": -37, "600 K": -63, "900 K": -72}, "overlap_of_these_bands_eV": 0.13}, "structure": {"cell": {"a": 5.664, "c": 11.286}, "sites": [["Cu", "2a", 0, 0, 0], ["Cu", "4d", 0, 0.5, 0.25], ["Sb", "2b", 0, 0, 0.5], ["Se", "8i", 0.2343, 0.2343, 0.1337]], "relaxed_in": "r²SCAN", "starting_structure": "a measured one from the Crystallography Open Database"}, "ground_state": {"method": "r²SCAN", "program": "dft", "energy_above_hull_meV_per_atom": 0, "magnetic_order": "none"}, "notes_on_the_results": {"notes": ["The bands are r²SCAN's, corrected by a fit to HSE06's own levels at 60 k-points. Near the edges the fit misses a point that is left out of it by about 18 meV, on average.", "The bands have an overlap of 0.13 eV, against an overlap of 0.51 eV in r²SCAN with spin–orbit coupling. A narrow gap or an overlap can change much with the method, and these results with it. HSE06 was made self-consistent on a thin k-mesh, which can widen a narrow gap by about 0.05 eV.", "Within 0.3 eV of their bottom, the conduction bands have minima at the zone-boundary point k = (0.5, 0.5, 0) (2 valleys) and at Γ (one valley, 0.17 eV higher). Here k is in the reciprocal axes of the conventional cell. Near the conduction band's bottom the fit misses one of HSE06's own levels by 39 meV, so a valley there may be only the fit's, and the electrons' masses and coefficients may be well off. Valleys with a barrier of under 15 meV between them count as one.", "If the real crystal has a gap, even HSE06 may leave it too narrow or closed, since the structure was relaxed without one, which can move the bonds that set it.", "The undoped crystal's own electrons and holes change the coefficient by 10 μV/K or more up to 10²⁰ per cm³ at 300 K, up to 10²⁰ at 600 K and up to 10²⁰ at 900 K, and the second set's often at heavier doping and lower temperature too. Those values, of which some even have their sign reversed, hang on the overlap, and on giving electrons and holes the same relaxation time.", "The undoped values hang on the overlap, and the coefficient above all on the assumption that electrons and holes have the same relaxation time. At 600 and 900 K the two sets disagree even in its sign, so the bands alone don't settle it.", "The highest power factor is sought among the dopings of 10¹⁷ to 10²¹ per cm³ that give the coefficient the carriers' own sign, and leave the Fermi level within 0.5 eV of the overlap. At 300, 600 and 900 K its coefficient is under 100 μV/K in size, so the carriers' own conduction of heat would leave a poor thermoelectric.", "The remaining notes are on the crystal's structure and ground state.", "Learned potentials relaxed some other structures of this formula and put them higher, and DFT didn't calculate them, so one may still be lower."]}, "run_times": {"this_property": ["r²SCAN+SOC single point with band energies, 14 runs (8 atoms, 288 k-points): from 40 s (bands at 4 k-points) to 2.5 min (bands at 79 k-points) on 16 vCPUs, summing to 16 min.", "Gaussian-process model of a hybrid's correction to the bands, 5 runs: 2 to 4 s each on 4 vCPUs (AMD EPYC), summing to 14 s.", "HSE06+SOC single point with band energies, 4 runs (8 atoms, 3×3×3 k-mesh, light settings): from 4.7 min to 13 min (both of those: bands at 12 k-points) on 16 vCPUs, summing to 34 min.", "BoltzTraP2, band interpolation and Boltzmann transport (8 atoms, 12 bands, 435 irreducible k-points): 15 s on 4 vCPUs (AMD EPYC).", "BoltzTraP2, band interpolation and search for valleys (8 atoms, 12 bands, 435 irreducible k-points): 13 s on 4 vCPUs (AMD EPYC).", "Together these used 13 vCPU-hours."]}}